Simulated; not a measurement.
{"material": "amorphous TiZrO₄ on Ge", "family": "amorphous insulators on silicon, germanium and other cubic channels", "design": {"channel": "Ge", "host": "Ti", "guest": "Zr", "share": 0.5, "nitrogen": 0}, "what": "one periodic stack of amorphous TiZrO₄ and Ge(001), with two interfaces", "formula": "Ti21Zr21Ge88O100", "method": "A stack is periodic, with two abrupt interfaces on Ge(001), and has no native oxide, interlayer, hydrogen or fixed charge. The insulator has just enough extra anions to take the electrons of the faces' cut bonds. The insulator was melted and quenched between the faces by the learned potential PET-MAD, with every mass set to 25 u, under restraints that keep the channel whole, its back bonds free of anions, the anions apart and the film unpolarised. Then r²SCAN relaxed it for up to about eight steps at one k-point, with the channel's inner planes held, and lined up the two sides by the potentials at their atoms. The insulator's edges are medians over 6 cells of the glass alone, which PET-MAD quenched and r²SCAN relaxed. They are from PBE0 with 1/ε∞ of exact exchange, in one snapshot of PET-MAD's zero-point and 300 K vibrations. The channel's edges are HSE06's at r²SCAN's lattice, with the valence edge raised as spin–orbit coupling raises r²SCAN's. The code is our DFT code, but for the channel's lattice and spin–orbit shift and the glass's ε∞, which are VASP's.", "check_against_measurements": {"summary": "This method failed its check, against internal photoemission from one group on 12 channels and photoemission from seven groups on silicon. Between channels, a change in the insulator's conduction edge over the channel's valence edge was 0.68 eV off (root mean square), where 0.5 was allowed and predicting no change gives 0.70. A change of insulator was 0.69 eV off for electrons, against 0.64, and 0.87 for holes, against 0.92. Without silica, both were about twice as far off as predicting no change. Against internal photoemission, the conduction edges of insulators other than silica lay 0.5 eV too low on silicon, on average, and 0.5 eV too high on germanium. Barriers for holes were 0.7 eV too high on average, and Al₂O₃'s and HfO₂'s on silicon 0.9 to 2.3 eV too high. Nine of the alloy channels weren't compared, SiGe among them. The channel's gap, which the barrier for electrons subtracts, is unchecked, as are the density, the permittivity and the bonds.", "properties": {}}, "caveats": ["The potential feels no long-range field, and it sets where the ions near the interface end up, and so the interface's dipole. Melting eight pairs again in r²SCAN moved their mean barriers by up to 0.7 eV, and the standard errors leave that out.", "A stack has a gap if r²SCAN gives it over 0.3 eV at its one k-point. The others are averaged in, and the mean is unsound if they are the majority.", "By our own rule, a cell is partly crystallised if its cations' strongest Bragg peak is over half a perfect crystal's. Glassy ones have 0.15 to 0.4 of it, and some lie between.", "The hybrid's gaps of these glasses can miss those of real films by about 2 eV either way. Silica's is 9.9 eV against a measured 8.9 (Afanas'ev and Stesmans, 2000)."], "this_stack": {"electron_barrier_ev": 1.03, "hole_barrier_ev": 3.388, "r2scan_gap_at_one_k_point_ev": 0.657}, "mean_of_all_stacks": {"electron_barrier_ev": 1.572, "hole_barrier_ev": 2.846, "percent_with_a_gap": 100.0}, "partly_crystallised": false, "strongest_bragg_peak_of_the_cations": 0.274, "mean_atom_of_the_channel_faces": {"bonds_to_insulator_anions": 2.062, "bonds_to_insulator_cations": 0.0, "bonds_along_the_face": 0.0, "share_with_under_four_bonds": 0.0}, "largest_force_left_ev_angstrom": 0.093, "quench_ps": 13.8, "structure_from_learned_potential": {"lattice_angstrom": [[11.361, 0.0, 0.0], [0.0, 11.361, 0.0], [0.0, 0.0, 32.178]], "sites_fractional": [["Ge", 0.9782, 0.0042, 0.4436], ["Ge", 0.2848, 0.2826, 0.433], ["Ge", 0.0387, 0.5042, 0.4409], ["Ge", 0.2314, 0.7193, 0.4363], ["Ge", 0.5097, 0.0541, 0.4631], ["Ge", 0.7378, 0.2288, 0.4454], ["Ge", 0.4925, 0.488, 0.4413], ["Ge", 0.7764, 0.79, 0.4459], ["Ge", 0.136, 0.3798, 0.3903], ["Ge", 0.3877, 0.1195, 0.3991], ["Ge", 0.1214, 0.8796, 0.4013], ["Ge", 0.3846, 0.6254, 0.3946], ["Ge", 0.6296, 0.3707, 0.4], ["Ge", 0.8716, 0.1306, 0.3956], ["Ge", 0.6168, 0.892, 0.4046], ["Ge", 0.8798, 0.6277, 0.4045], ["Ge", 0.0015, 0.2515, 0.3528], ["Ge", 0.2515, 0.9994, 0.3558], ["Ge", 0.9993, 0.7506, 0.3556], ["Ge", 0.2588, 0.5066, 0.3499], ["Ge", 0.5051, 0.2497, 0.3538], ["Ge", 0.7457, 0.999, 0.3545], ["Ge", 0.5098, 0.7587, 0.355], ["Ge", 0.7547, 0.5023, 0.3571], ["Ge", 0.125, 0.125, 0.3089], ["Ge", 0.375, 0.375, 0.3089], ["Ge", 0.125, 0.625, 0.3089], ["Ge", 0.375, 0.875, 0.3089], ["Ge", 0.625, 0.125, 0.3089], ["Ge", 0.875, 0.375, 0.3089], ["Ge", 0.625, 0.625, 0.3089], ["Ge", 0.875, 0.875, 0.3089], ["Ge", 0.0, 0.0, 0.2648], ["Ge", 0.25, 0.25, 0.2648], ["Ge", 0.0, 0.5, 0.2648], ["Ge", 0.25, 0.75, 0.2648], ["Ge", 0.5, 0.0, 0.2648], ["Ge", 0.75, 0.25, 0.2648], ["Ge", 0.5, 0.5, 0.2648], ["Ge", 0.75, 0.75, 0.2648], ["Ge", 0.125, 0.375, 0.2207], ["Ge", 0.375, 0.125, 0.2207], ["Ge", 0.125, 0.875, 0.2207], ["Ge", 0.375, 0.625, 0.2207], ["Ge", 0.625, 0.375, 0.2207], ["Ge", 0.875, 0.125, 0.2207], ["Ge", 0.625, 0.875, 0.2207], ["Ge", 0.875, 0.625, 0.2207], ["Ge", 0.0, 0.25, 0.1765], ["Ge", 0.25, 0.0, 0.1765], ["Ge", 0.0, 0.75, 0.1765], ["Ge", 0.25, 0.5, 0.1765], ["Ge", 0.5, 0.25, 0.1765], ["Ge", 0.75, 0.0, 0.1765], ["Ge", 0.5, 0.75, 0.1765], ["Ge", 0.75, 0.5, 0.1765], ["Ge", 0.125, 0.125, 0.1324], ["Ge", 0.375, 0.375, 0.1324], ["Ge", 0.125, 0.625, 0.1324], ["Ge", 0.375, 0.875, 0.1324], ["Ge", 0.625, 0.125, 0.1324], ["Ge", 0.875, 0.375, 0.1324], ["Ge", 0.625, 0.625, 0.1324], ["Ge", 0.875, 0.875, 0.1324], ["Ge", 0.9949, 0.0011, 0.0889], ["Ge", 0.25, 0.2508, 0.0855], ["Ge", 0.9953, 0.4979, 0.0881], ["Ge", 0.2499, 0.7523, 0.0883], ["Ge", 0.4927, 0.005, 0.0868], ["Ge", 0.7477, 0.2555, 0.0861], ["Ge", 0.4991, 0.4988, 0.0868], ["Ge", 0.7502, 0.7518, 0.0884], ["Ge", 0.116, 0.3724, 0.0433], ["Ge", 0.3693, 0.1258, 0.0374], ["Ge", 0.1174, 0.8738, 0.0463], ["Ge", 0.3703, 0.6237, 0.0447], ["Ge", 0.6251, 0.3829, 0.0392], ["Ge", 0.8675, 0.1198, 0.0445], ["Ge", 0.6213, 0.8769, 0.0471], ["Ge", 0.8669, 0.6198, 0.0446], ["Ge", 0.0065, 0.2257, 0.0011], ["Ge", 0.2104, 0.0129, 0.9982], ["Ge", 0.0121, 0.7266, 0.0047], ["Ge", 0.2209, 0.5211, 0.0026], ["Ge", 0.5209, 0.2373, 0.9952], ["Ge", 0.7221, 0.0144, 0.0008], ["Ge", 0.5072, 0.7443, 0.0044], ["Ge", 0.7212, 0.5392, 0.9937], ["O", 0.4544, 0.9552, 0.6221], ["Ti", 0.8218, 0.0617, 0.6466], ["O", 0.1412, 0.0449, 0.6066], ["O", 0.0622, 0.5691, 0.8106], ["Ti", 0.2958, 0.9848, 0.5991], ["O", 0.2262, 0.7364, 0.7533], ["Ti", 0.5154, 0.2443, 0.7736], ["O", 0.5309, 0.2867, 0.6377], ["O", 0.8274, 0.5644, 0.8179], ["Zr", 0.5742, 0.0093, 0.5762], ["O", 0.366, 0.667, 0.9134], ["Zr", 0.7658, 0.5301, 0.6214], ["O", 0.8079, 0.6964, 0.6478], ["O", 0.7206, 0.7276, 0.4911], ["O", 0.0111, 0.1094, 0.4846], ["O", 0.56, 0.9811, 0.7066], ["Ti", 0.0699, 0.2503, 0.5044], ["O", 0.0545, 0.1678, 0.8816], ["O", 0.7274, 0.9328, 0.8697], ["Zr", 0.4173, 0.0078, 0.8362], ["O", 0.7018, 0.7663, 0.8016], ["Ti", 0.1629, 0.8938, 0.7812], ["O", 0.7826, 0.5108, 0.9445], ["O", 0.1786, 0.495, 0.7143], ["O", 0.2469, 0.8897, 0.6492], ["Ti", 0.6184, 0.8131, 0.8526], ["Ti", 0.3155, 0.1244, 0.7311], ["Zr", 0.5733, 0.1563, 0.6753], ["O", 0.6626, 0.0724, 0.6275], ["Zr", 0.125, 0.999, 0.8915], ["O", 0.3841, 0.0996, 0.5698], ["O", 0.6249, 0.1264, 0.9833], ["Zr", 0.5456, 0.3149, 0.887], ["Zr", 0.7957, 0.5547, 0.8839], ["O", 0.3215, 0.8697, 0.8087], ["Ti", 0.8481, 0.7818, 0.699], ["O", 0.8003, 0.9087, 0.7314], ["O", 0.6431, 0.5337, 0.6642], ["O", 0.32, 0.7819, 0.476], ["O", 0.7129, 0.2387, 0.8916], ["O", 0.4115, 0.1175, 0.7825], ["Ti", 0.0151, 0.15, 0.8213], ["O", 0.1377, 0.6137, 0.4614], ["O", 0.0757, 0.9592, 0.7411], ["O", 0.7042, 0.7184, 0.8887], ["O", 0.4047, 0.44, 0.874], ["O", 0.9884, 0.0504, 0.6703], ["Zr", 0.0655, 0.6402, 0.754], ["O", 0.0918, 0.2902, 0.6383], ["O", 0.3, 0.9665, 0.7329], ["Zr", 0.6923, 0.0942, 0.8483], ["Zr", 0.5113, 0.5252, 0.8237], ["Ti", 0.8235, 0.7954, 0.5998], ["O", 0.4875, 0.8801, 0.8795], ["O", 0.3765, 0.3087, 0.7443], ["O", 0.9087, 0.4136, 0.8701], ["O", 0.7555, 0.3574, 0.5898], ["O", 0.5051, 0.9543, 0.5096], ["Zr", 0.0634, 0.8969, 0.6459], ["Ti", 0.3386, 0.2171, 0.5309], ["O", 0.634, 0.4769, 0.87], ["Zr", 0.6275, 0.6342, 0.532], ["O", 0.7598, 0.1413, 0.6907], ["Zr", 0.0281, 0.3951, 0.687], ["O", 0.4445, 0.1722, 0.4914], ["O", 0.3725, 0.3962, 0.4553], ["O", 0.1229, 0.6318, 0.9837], ["O", 0.3574, 0.5533, 0.7848], ["Ti", 0.3722, 0.7317, 0.7818], ["O", 0.9352, 0.6855, 0.8832], ["O", 0.9648, 0.9398, 0.8923], ["O", 0.8312, 0.9039, 0.6499], ["O", 0.4866, 0.7458, 0.6631], ["O", 0.7899, 0.2772, 0.494], ["O", 0.6151, 0.5447, 0.773], ["O", 0.0299, 0.3893, 0.479], ["O", 0.6029, 0.5125, 0.5794], ["O", 0.765, 0.9538, 0.9541], ["O", 0.9435, 0.2597, 0.7113], ["O", 0.5238, 0.3399, 0.8164], ["O", 0.1726, 0.8127, 0.8813], ["O", 0.9789, 0.2788, 0.5528], ["O", 0.9264, 0.1152, 0.7704], ["Ti", 0.554, 0.6342, 0.6935], ["O", 0.4877, 0.7016, 0.8271], ["Ti", 0.326, 0.464, 0.7361], ["O", 0.307, 0.0123, 0.8833], ["O", 0.6593, 0.0984, 0.4608], ["Zr", 0.4092, 0.8958, 0.6836], ["O", 0.0637, 0.785, 0.8034], ["O", 0.0135, 0.7778, 0.6893], ["O", 0.177, 0.2156, 0.5532], ["O", 0.9313, 0.2738, 0.9567], ["O", 0.4708, 0.7843, 0.7422], ["O", 0.8847, 0.8939, 0.4653], ["O", 0.1644, 0.5711, 0.8813], ["Ti", 0.0788, 0.6907, 0.8582], ["O", 0.8945, 0.1265, 0.5995], ["Zr", 0.8967, 0.2599, 0.8969], ["O", 0.1275, 0.0233, 0.8222], ["O", 0.6072, 0.2656, 0.7263], ["Zr", 0.3433, 0.8402, 0.916], ["O", 0.7058, 0.892, 0.5756], ["O", 0.9813, 0.8269, 0.5969], ["O", 0.9125, 0.4725, 0.6529], ["O", 0.0453, 0.3005, 0.8092], ["Zr", 0.6392, 0.8829, 0.7518], ["O", 0.579, 0.9483, 0.8105], ["O", 0.6124, 0.6476, 0.9802], ["Ti", 0.3951, 0.8329, 0.5207], ["O", 0.9822, 0.4752, 0.7463], ["O", 0.1098, 0.1232, 0.9794], ["O", 0.6662, 0.1508, 0.789], ["O", 0.4308, 0.8374, 0.97], ["O", 0.8645, 0.1462, 0.8455], ["O", 0.4969, 0.2968, 0.945], ["O", 0.9323, 0.7798, 0.9633], ["Zr", 0.7882, 0.2255, 0.7482], ["Ti", 0.7494, 0.6337, 0.7753], ["Ti", 0.0658, 0.1933, 0.5968], ["Zr", 0.5597, 0.3415, 0.5823], ["O", 0.1652, 0.1814, 0.7271], ["O", 0.4056, 0.3436, 0.5525], ["O", 0.5207, 0.144, 0.863], ["O", 0.2114, 0.9387, 0.9494], ["O", 0.5581, 0.5316, 0.4881], ["O", 0.2836, 0.881, 0.5578], ["O", 0.6836, 0.7208, 0.7206], ["O", 0.4284, 0.5349, 0.7044], ["O", 0.6289, 0.1757, 0.5572], ["O", 0.2249, 0.236, 0.4817], ["O", 0.2767, 0.4587, 0.9568], ["O", 0.8167, 0.3601, 0.783], ["O", 0.89, 0.6811, 0.7449], ["O", 0.7827, 0.6519, 0.5723], ["Ti", 0.9498, 0.4353, 0.8021], ["Zr", 0.8419, 0.8406, 0.9148], ["Ti", 0.2995, 0.5277, 0.9059], ["O", 0.4894, 0.7321, 0.546], ["Zr", 0.8056, 0.2309, 0.5538], ["Ti", 0.0255, 0.1061, 0.7229], ["O", 0.3943, 0.1183, 0.683]]}, "structure_after_r2scan": {"lattice_angstrom": [[11.361, 0.0, 0.0], [0.0, 11.361, 0.0], [0.0, 0.0, 32.178]], "sites_fractional": [["Ge", 0.9754, 0.0025, 0.4425], ["Ge", 0.2816, 0.2843, 0.4312], ["Ge", 0.0378, 0.5064, 0.4394], ["Ge", 0.2293, 0.7211, 0.4345], ["Ge", 0.5098, 0.0517, 0.4599], ["Ge", 0.7358, 0.2301, 0.4431], ["Ge", 0.4892, 0.487, 0.4404], ["Ge", 0.7756, 0.7881, 0.4441], ["Ge", 0.1331, 0.3812, 0.3896], ["Ge", 0.3845, 0.1218, 0.3988], ["Ge", 0.1201, 0.8807, 0.4007], ["Ge", 0.3839, 0.6272, 0.3946], ["Ge", 0.6271, 0.3724, 0.3993], ["Ge", 0.8706, 0.1298, 0.3951], ["Ge", 0.6161, 0.8903, 0.4052], ["Ge", 0.8783, 0.6274, 0.4043], ["Ge", 0.0006, 0.2506, 0.3519], ["Ge", 0.251, 0.9993, 0.355], ["Ge", 0.9986, 0.7497, 0.3551], ["Ge", 0.2592, 0.5065, 0.3495], ["Ge", 0.504, 0.2495, 0.3531], ["Ge", 0.7437, 0.9975, 0.354], ["Ge", 0.51, 0.7592, 0.3542], ["Ge", 0.7543, 0.5024, 0.356], ["Ge", 0.125, 0.125, 0.3089], ["Ge", 0.375, 0.375, 0.3089], ["Ge", 0.125, 0.625, 0.3089], ["Ge", 0.375, 0.875, 0.3089], ["Ge", 0.625, 0.125, 0.3089], ["Ge", 0.875, 0.375, 0.3089], ["Ge", 0.625, 0.625, 0.3089], ["Ge", 0.875, 0.875, 0.3089], ["Ge", 0.0, 0.0, 0.2648], ["Ge", 0.25, 0.25, 0.2648], ["Ge", 0.0, 0.5, 0.2648], ["Ge", 0.25, 0.75, 0.2648], ["Ge", 0.5, 0.0, 0.2648], ["Ge", 0.75, 0.25, 0.2648], ["Ge", 0.5, 0.5, 0.2648], ["Ge", 0.75, 0.75, 0.2648], ["Ge", 0.125, 0.375, 0.2207], ["Ge", 0.375, 0.125, 0.2207], ["Ge", 0.125, 0.875, 0.2207], ["Ge", 0.375, 0.625, 0.2207], ["Ge", 0.625, 0.375, 0.2207], ["Ge", 0.875, 0.125, 0.2207], ["Ge", 0.625, 0.875, 0.2207], ["Ge", 0.875, 0.625, 0.2207], ["Ge", 0.0, 0.25, 0.1765], ["Ge", 0.25, 0.0, 0.1765], ["Ge", 0.0, 0.75, 0.1765], ["Ge", 0.25, 0.5, 0.1765], ["Ge", 0.5, 0.25, 0.1765], ["Ge", 0.75, 0.0, 0.1765], ["Ge", 0.5, 0.75, 0.1765], ["Ge", 0.75, 0.5, 0.1765], ["Ge", 0.125, 0.125, 0.1324], ["Ge", 0.375, 0.375, 0.1324], ["Ge", 0.125, 0.625, 0.1324], ["Ge", 0.375, 0.875, 0.1324], ["Ge", 0.625, 0.125, 0.1324], ["Ge", 0.875, 0.375, 0.1324], ["Ge", 0.625, 0.625, 0.1324], ["Ge", 0.875, 0.875, 0.1324], ["Ge", 0.9952, 0.0008, 0.0892], ["Ge", 0.2497, 0.2504, 0.0857], ["Ge", 0.9954, 0.4966, 0.0881], ["Ge", 0.2499, 0.7522, 0.0885], ["Ge", 0.4927, 0.0049, 0.087], ["Ge", 0.7481, 0.2554, 0.0865], ["Ge", 0.4986, 0.4991, 0.087], ["Ge", 0.7501, 0.7519, 0.0889], ["Ge", 0.1166, 0.372, 0.0425], ["Ge", 0.369, 0.1258, 0.0369], ["Ge", 0.1165, 0.873, 0.046], ["Ge", 0.3701, 0.624, 0.0442], ["Ge", 0.6254, 0.3827, 0.0391], ["Ge", 0.8678, 0.1199, 0.0443], ["Ge", 0.6218, 0.8768, 0.0469], ["Ge", 0.8677, 0.6208, 0.0448], ["Ge", 0.0066, 0.2246, 0.0007], ["Ge", 0.2086, 0.0132, 0.9988], ["Ge", 0.0111, 0.7267, 0.0044], ["Ge", 0.2199, 0.5222, 0.0024], ["Ge", 0.522, 0.2365, 0.9959], ["Ge", 0.722, 0.0151, 0.0012], ["Ge", 0.5087, 0.7431, 0.0046], ["Ge", 0.7221, 0.5395, 0.9943], ["O", 0.45, 0.9601, 0.6221], ["Ti", 0.8185, 0.0651, 0.6453], ["O", 0.136, 0.0477, 0.6045], ["O", 0.0564, 0.5649, 0.8108], ["Ti", 0.2918, 0.9873, 0.5978], ["O", 0.2227, 0.7338, 0.7543], ["Ti", 0.5095, 0.2449, 0.7731], ["O", 0.5319, 0.2838, 0.6356], ["O", 0.8205, 0.5653, 0.8168], ["Zr", 0.5695, 0.0118, 0.5746], ["O", 0.3642, 0.6653, 0.9123], ["Zr", 0.7573, 0.5327, 0.6212], ["O", 0.7994, 0.7003, 0.6459], ["O", 0.7151, 0.7265, 0.4894], ["O", 0.0089, 0.1102, 0.4831], ["O", 0.5527, 0.9795, 0.7051], ["Ti", 0.0688, 0.2512, 0.5026], ["O", 0.0518, 0.1668, 0.8813], ["O", 0.724, 0.9332, 0.8692], ["Zr", 0.4138, 0.0085, 0.8365], ["O", 0.701, 0.7693, 0.8002], ["Ti", 0.1577, 0.8918, 0.7817], ["O", 0.7811, 0.5107, 0.9443], ["O", 0.1695, 0.4973, 0.7171], ["O", 0.2414, 0.8925, 0.6476], ["Ti", 0.616, 0.8141, 0.8517], ["Ti", 0.31, 0.1227, 0.7317], ["Zr", 0.5686, 0.1545, 0.6742], ["O", 0.66, 0.0693, 0.6269], ["Zr", 0.1221, 0.9999, 0.8936], ["O", 0.3812, 0.1001, 0.5684], ["O", 0.6246, 0.1255, 0.9827], ["Zr", 0.5438, 0.3154, 0.8873], ["Zr", 0.7939, 0.5545, 0.8842], ["O", 0.3184, 0.8701, 0.8084], ["Ti", 0.844, 0.785, 0.6966], ["O", 0.7945, 0.9133, 0.7283], ["O", 0.6374, 0.536, 0.6659], ["O", 0.3166, 0.7852, 0.4747], ["O", 0.7108, 0.2396, 0.8902], ["O", 0.4048, 0.1176, 0.7827], ["Ti", 0.0109, 0.1469, 0.8213], ["O", 0.1378, 0.6148, 0.4597], ["O", 0.0701, 0.9561, 0.7418], ["O", 0.7025, 0.7189, 0.8874], ["O", 0.4051, 0.4403, 0.8729], ["O", 0.9861, 0.052, 0.6701], ["Zr", 0.0608, 0.6364, 0.7551], ["O", 0.0857, 0.2941, 0.6379], ["O", 0.2957, 0.9647, 0.7314], ["Zr", 0.6893, 0.0941, 0.8475], ["Zr", 0.5124, 0.5251, 0.8233], ["Ti", 0.8188, 0.7963, 0.5968], ["O", 0.4838, 0.8796, 0.8789], ["O", 0.3703, 0.3125, 0.7464], ["O", 0.9048, 0.413, 0.8691], ["O", 0.7525, 0.3635, 0.5864], ["O", 0.5025, 0.954, 0.5086], ["Zr", 0.0553, 0.8995, 0.6422], ["Ti", 0.3375, 0.2173, 0.5283], ["O", 0.6326, 0.478, 0.8696], ["Zr", 0.6248, 0.6328, 0.5302], ["O", 0.7543, 0.1448, 0.6893], ["Zr", 0.0198, 0.3956, 0.6873], ["O", 0.4426, 0.1677, 0.4902], ["O", 0.3681, 0.3966, 0.4544], ["O", 0.1226, 0.6331, 0.983], ["O", 0.3546, 0.5533, 0.7865], ["Ti", 0.3696, 0.7323, 0.7822], ["O", 0.933, 0.6843, 0.8826], ["O", 0.9628, 0.939, 0.8927], ["O", 0.8357, 0.9064, 0.6468], ["O", 0.4792, 0.7421, 0.6636], ["O", 0.787, 0.28, 0.4922], ["O", 0.6098, 0.5522, 0.7703], ["O", 0.0297, 0.3901, 0.4776], ["O", 0.5965, 0.5159, 0.5807], ["O", 0.7643, 0.9547, 0.9539], ["O", 0.9385, 0.2588, 0.7116], ["O", 0.5294, 0.3417, 0.815], ["O", 0.17, 0.8121, 0.8815], ["O", 0.977, 0.28, 0.5515], ["O", 0.9199, 0.1136, 0.7704], ["Ti", 0.5482, 0.6338, 0.6957], ["O", 0.4877, 0.7021, 0.8266], ["Ti", 0.3189, 0.4661, 0.7382], ["O", 0.3027, 0.0113, 0.8831], ["O", 0.6582, 0.101, 0.4594], ["Zr", 0.4023, 0.8929, 0.682], ["O", 0.0595, 0.7823, 0.8041], ["O", 0.0076, 0.782, 0.6856], ["O", 0.1754, 0.2199, 0.552], ["O", 0.9304, 0.2723, 0.956], ["O", 0.4678, 0.7835, 0.7423], ["O", 0.8825, 0.8922, 0.4644], ["O", 0.1634, 0.5694, 0.8801], ["Ti", 0.077, 0.6905, 0.8584], ["O", 0.8914, 0.1308, 0.599], ["Zr", 0.8944, 0.259, 0.8968], ["O", 0.1233, 0.0211, 0.8222], ["O", 0.6004, 0.2641, 0.7258], ["Zr", 0.3421, 0.8386, 0.9166], ["O", 0.7005, 0.8923, 0.574], ["O", 0.9768, 0.826, 0.5929], ["O", 0.9009, 0.4714, 0.6541], ["O", 0.0392, 0.298, 0.8087], ["Zr", 0.6352, 0.8859, 0.7506], ["O", 0.5746, 0.948, 0.8102], ["O", 0.6137, 0.6473, 0.9801], ["Ti", 0.3926, 0.8336, 0.5192], ["O", 0.9696, 0.4755, 0.7467], ["O", 0.1067, 0.1198, 0.9778], ["O", 0.6628, 0.1453, 0.7876], ["O", 0.4341, 0.8344, 0.9689], ["O", 0.8617, 0.1417, 0.8459], ["O", 0.498, 0.2965, 0.9452], ["O", 0.9287, 0.7752, 0.9625], ["Zr", 0.7827, 0.2243, 0.7476], ["Ti", 0.748, 0.637, 0.7737], ["Ti", 0.0635, 0.1981, 0.5954], ["Zr", 0.5568, 0.3438, 0.5805], ["O", 0.1593, 0.1794, 0.7282], ["O", 0.4054, 0.3432, 0.5501], ["O", 0.5169, 0.1453, 0.8622], ["O", 0.2111, 0.9366, 0.95], ["O", 0.5558, 0.5248, 0.4883], ["O", 0.2829, 0.8815, 0.5575], ["O", 0.6806, 0.7258, 0.7192], ["O", 0.4197, 0.5354, 0.7056], ["O", 0.6282, 0.1758, 0.5568], ["O", 0.2232, 0.2336, 0.4799], ["O", 0.2738, 0.4595, 0.9559], ["O", 0.8084, 0.3554, 0.7845], ["O", 0.8881, 0.6857, 0.7431], ["O", 0.779, 0.6508, 0.5711], ["Ti", 0.9416, 0.432, 0.8027], ["Zr", 0.8385, 0.8406, 0.9152], ["Ti", 0.2982, 0.5261, 0.9051], ["O", 0.4867, 0.7313, 0.5438], ["Zr", 0.804, 0.2352, 0.5513], ["Ti", 0.0205, 0.1034, 0.7232], ["O", 0.3892, 0.1266, 0.6841]]}, "definitions": "The barrier for holes is the channel's valence edge less the insulator's, and that for electrons is the insulator's conduction edge less the channel's. By our own rule, the glass's valence edge passes over one filled level for every 20 anions, which in oxides usually puts it 0.2 to 0.7 eV under the highest, and with nitrogen can put it further. Its conduction edge passes over up to as many empty levels that are spread over fewer than ten atoms.", "run_times": ["r²SCAN and HSE06 on the channel's crystal in our DFT code (8 atoms): 44 s on 16 vCPUs (Intel Xeon).", "melt, quench and vibrations of the glass with PET-MAD, 6 runs (102 atoms): 2,194 to 2,391 s each on 4 vCPUs (AMD EPYC).", "r²SCAN relaxation of the glass in our DFT code, 6 runs (102 atoms): 197 to 499 s each on 16 vCPUs (AMD EPYC, Intel Xeon).", "levels of the glass in our DFT code, once with HSE06 and twice with dielectric-dependent PBE0, 6 runs (102 atoms): 235 to 351 s each on 16 vCPUs (AMD EPYC, Intel Xeon).", "melt and quench of the insulator on the channel with PET-MAD, 10 runs (230 atoms): 621 to 3,960 s each on 16 vCPUs (AMD EPYC, Intel Xeon).", "r²SCAN relaxation of the stack in our DFT code, 10 runs (230 atoms): 264 to 500 s each on 16 vCPUs (AMD EPYC, Intel Xeon)."]}